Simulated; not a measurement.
{"formula": "Ba2CuUO6", "space_group": "I4/mmm", "property": "magnetic ordering temperature, exchange couplings and magnons", "method": {"name": "r²SCAN+U (U = 3 eV on Cu) fit to collinear orders' energies, with a classical Monte Carlo", "program": "The DFT code and UppASD 6.0.2", "known_error": "Our tests had too few crystals with such spins to give its error."}, "notes": ["The couplings are from the energies of collinear orders, with the relaxed crystal held. 14 runs were made, in cells of up to 40 atoms. The k-meshes have 16 to 36 points.", "Without a U, this fit gave KCuF₃ five times its measured temperature, so with spins on Cu its temperatures may be far too high.", "The Curie–Weiss temperature is much rougher than an ordering temperature, and can have the wrong sign where couplings compete.", "A coupling's neighbours are the number of such pairs that an atom of its first site has, on average.", "With the same couplings, quantum spins S would have mean-field and Curie–Weiss temperatures (S + 1)/S times as large as these classical ones.", "With a U the couplings and magnons may still be too strong. Classical spins order too low, which can hide that in the temperature.", "The values leave out spin–orbit coupling.", "The remaining notes are on the crystal's structure and ground state.", "In our tests on ten oxides and oxychlorides of divalent Cu, the gap in r²SCAN with a U missed measured ones by 0.4 eV on average, and was from 1.0 too narrow to 0.4 too wide.", "With spin–orbit coupling a gap in r²SCAN+U is usually too narrow, so it needn't be nearer the real one than the gap without.", "r²SCAN+U can choose the wrong magnetic order, or give one to a crystal that really has none."], "caution": "Some of these results are doubtful; see the notes after them.", "structure": {"cell": {"a": 5.784, "c": 8.894}, "sites": [["Ba", "4d", 0, 0.5, 0.25], ["Cu", "2a", 0, 0, 0], ["U", "2b", 0, 0, 0.5], ["O", "4e", 0, 0, 0.2724], ["O", "8h", 0.2431, 0.2431, 0]], "relaxed_in": "r²SCAN+U (U = 3 eV on Cu)", "starting_structure": "a calculated one from the Materials Project"}, "values": {"neel_temperature_K": 3.8, "mean_field_temperature_K": 6.8, "curie_weiss_temperature_K": 2.7, "model_keeps_the_order": true, "magnon_bandwidth_meV": 6.0, "fastest_magnon_speed_km_per_s": 1.6, "mean_spins_with_what_they_induce_μB": {"Cu": 1.0}, "chief_couplings": [{"pair": "Cu–Cu", "distance_Å": 5.78, "neighbours": 4, "spins": "opposed", "J_meV": -0.13}, {"pair": "Cu–Cu", "distance_Å": 8.18, "neighbours": 4, "spins": "parallel", "J_meV": 0.31}]}, "ground_state": {"method": "r²SCAN+U", "program": "dft", "energy_above_hull_meV_per_atom": 16, "magnetic_order": "antiferromagnetic"}, "notes_on_the_results": {"notes": ["They are fitted to E = −Σ J e·e over pairs of unit vectors, so a positive J favours parallel spins. There are 4 couplings, out to 8.9 Å, which take in those of longer bonds. Of the couplings, 2 are too small to tell from none, and taken as none. The fit misses the energies by 0.01 meV per spin, where those energies span 1.5 meV per spin.", "All of one atom's couplings add up to: Cu +1.76 meV. In such a sum each counts as positive where it favours this order. In the model, parallel spins lie 0.54 meV per spin above this order, with the structure held.", "In the model this order is stable against every small turn, so no spiral, canting or other order lies lower.", "In one direction its order has next to no stiffness, since its layers or chains are hardly coupled or since couplings cancel, and a lone layer or chain of such spins never quite orders. So the Monte Carlo's figure is only an estimate: the temperature at which the order spreads across the finite sample that was simulated, or across one of its layers. Whether and where the real crystal orders would depend on its anisotropy and on quantum fluctuations, which are left out.", "The magnons are from linear spin-wave theory without anisotropy. The long waves' speed in the slowest direction couldn't be settled."]}, "run_times": {"this_property": ["r²SCAN+U single point, 10 runs (spin-polarised): from 38 s (20 atoms, 36 k-points) to 1.8 min (40 atoms, 16 k-points) on 4 vCPUs (AMD EPYC), summing to 11 min.", "r²SCAN+U single point, 4 runs (40 atoms, 16 k-points, spin-polarised): 31 to 54 s each on 16 vCPUs (AMD EPYC), summing to 2.9 min.", "UppASD, classical Heisenberg Monte Carlo temperature scan with the model's ground state and spin waves (2 spins and 8 couplings per cell, supercells of some thousands of spins): 17 s on 16 vCPUs (Intel Xeon).", "Together these used 95 vCPU-minutes."]}}